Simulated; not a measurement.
{"formula": "CuAgGa", "space_group": "C2/m", "property": "Bader charges", "method": {"name": "r²SCAN, with Bader's analysis of the density", "program": "our DFT code", "known_error": "In our tests on over 100 crystals, our DFT code's and VASP's mean charges of an element differed by 0.01 e in the median, and by about 0.3 e at most, in perchlorates, where our DFT code's match a calculation with all the electrons."}, "notes": ["A Bader charge is not an oxidation state: in a salt it's usually smaller, and in an alloy it also counts how the atoms share the space.", "Our own script averages the atoms' charges, and gives any maximum of the density on a bond between two like atoms of a non-metal or metalloid to those atoms.", "Electrons between the atoms, as in an electride, count as an atom's unless the density has a maximum there."], "values": {"mean_charges_e": {"Cu": -0.11, "Ag": -0.12, "Ga": 0.23}, "mean_basin_volumes_Å3": {"Cu": 12.7, "Ag": 17.9, "Ga": 14.5}}, "structure": {"cell": {"a": 8.681, "b": 2.963, "c": 7.086, "beta": 98.43}, "sites": [["Cu", "4i", 0.1359, 0, 0.4267], ["Ag", "4i", 0.3479, 0, 0.8928], ["Ga", "4i", 0.402, 0, 0.2917]], "relaxed_in": "r²SCAN", "starting_structure": "a calculated one from the Alexandria database"}, "ground_state": {"method": "r²SCAN", "program": "our DFT code", "energy_above_hull_meV_per_atom": 56, "magnetic_order": "none"}, "run_times": {"this_property": ["Our DFT code, r²SCAN single point with Bader charges (6 atoms, 1,080 k-points): 38 s on 4 vCPUs (AMD EPYC)."]}}